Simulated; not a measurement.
{"formula": "LaPS", "space_group": "Pnma", "property": "point defect", "of": {"defect": "P vacancy"}, "method": {"name": "r²SCAN supercell at one k-point, searched from several starting structures in PBEsol, corrected for its size, and set against HSE06's band edges", "program": "VASP 6.6.1, with our DFT code for the band edges and the permittivity, and pydefect 0.10.1 for the correction", "known_error": "This sort of defect wasn't checked systematically, but donors' levels deeper than 0.1 eV were 0.4 eV from measured ones on average, and anion vacancies' 0.6 eV; formation energies were 0.5 eV off for Schottky and Frenkel pairs, nearly all in halides, and a like calculation of neutral oxygen vacancies was 0.8 eV off."}, "notes": ["Charges from +3 to −1 were calculated, in a supercell of 96 atoms whose images lie 11.5 Å apart. There, at one mean-value k-point, away from Γ, VASP relaxed 18 defect structures with PBEsol, and then, with r²SCAN, the best at each charge that the defect held. A relaxation stops, often at its first step in the second functional, once it is predicted to gain under 4 meV more in the first or 8 meV in the second, and that gain is counted. One that runs out of steps may have up to 50 meV left. The size correction (after Kumagai and Oba) uses a static permittivity of 16.2 to 17.2 by axis.", "Aligned by the mean electrostatic potential, HSE06's valence-band top lies 0.26 eV below r²SCAN's, and its conduction-band bottom 0.01 eV below r²SCAN's, whose gap is 0.49 eV with the supercell's settings. Unless it is said below, a deep level stays put while those edges move, so its depth changes by that edge's shift.", "Only the nearest neighbours are listed, so longer bonds may be left out."], "caution": "Some of these results are doubtful; see the notes after them.", "structure": {"cell": {"a": 5.737, "b": 5.636, "c": 17.342}, "sites": [["La", "4c", 0.0163, 0.25, 0.1374], ["La", "4c", 0.483, 0.25, 0.8504], ["P", "8d", 0.1879, 0.0497, 0.503], ["S", "4c", 0.0144, 0.25, 0.311], ["S", "4c", 0.4876, 0.25, 0.6801]], "relaxed_in": "r²SCAN", "starting_structure": "a calculated one from the Materials Project"}, "values": {"host_band_gap_eV": 0.74, "stable_charges": [0, -1], "further_charges_may_be_stable": true, "transition_levels": [{"charges": "0/-1", "above_valence_band_eV": null, "below_conduction_band_eV": null}], "formation_energy_with_fermi_level_at_valence_band_top_eV": {"0": null, "-1": 1.6}, "formation_energy_with_fermi_level_in_mid_gap_eV": 1.23, "growth_for_these_energies": {"favours_the_defect": "most", "chemical_potentials_from_elements_at_0_K_eV": {"P": -0.41}, "in_equilibrium_with": ["solid La₃PS₃ (structure by analogy)"]}, "opposite_growth": {"chemical_potentials_from_elements_at_0_K_eV": {"P": 0.0}, "in_equilibrium_with": ["elemental P"], "adds_to_formation_energy_eV": 0.41}}, "ground_state": {"method": "r²SCAN", "program": "our DFT code", "energy_above_hull_meV_per_atom": 0, "magnetic_order": "none"}, "notes_on_the_results": {"notes": ["The level (0/−1) isn't settled: at a charge of 0, not every starting structure settled in the search for a distortion that traps its hole. Whatever that state's energy, the charges +1 and −1 cross 0.12 eV above the valence-band top and 0.62 eV below the conduction-band bottom, so the acceptor level is at least that deep.", "At a charge of +1, one P atom nearby moves 1.1 Å, to lie between two empty sites, and then has 2 P at 2.29 to 2.34 Å. At a charge of +2, with one unpaired electron, one P atom nearby moves 1.2 Å, to lie between two empty sites, and then has 2 P at 2.25 Å. At a charge of −1, one P atom nearby moves 2.3 Å, into the empty site (so that the vacancy is then on that atom's site), and then has 1 P at 2.20 Å.", "Much of the conduction-band bottom lies on La, whose 4f levels r²SCAN misplaces, so the defect's levels are less sure than usual.", "These further numbers aren't settled. A state at a charge of 0 isn't counted, since a carrier might trap itself more deeply. If it is counted, then by r²SCAN's own states, at +3, +2, +1, 0 and −1, the metastable (0/−1) lies 0.09 eV above the valence-band top. A carrier in a wide orbital is counted from its band edge there, and moves with it from r²SCAN to HSE06. The energy of a hole in a wide orbital depends on the cell. At its one k-point, the perfect crystal's highest filled level lies 0.04 eV below the valence-band top. At a charge of 0 the search for a trapped hole found one that is bound by 0.26 eV, but only 11% of it lies on its leading atom. The distortion that traps the hole costs 0.30 eV, so that its light would peak at 0.18 eV.", "Whether a charge more positive than 0 is stable isn't known, since that turns on an energy that this method can't give.", "These numbers aren't settled, and are only for information. With the Fermi level at the valence-band top, the formation energy came out at 1.30 eV at a charge of +3, 1.27 eV at +2, 1.36 eV at +1 and 1.48 eV or less at 0. A bound isn't a run's energy, but that of the next charge with a weakly bound carrier added. Counted from the valence-band top, the runs put the level (+2/+1) at 0.09 eV.", "The remaining notes are on the crystal's structure and ground state.", "Learned potentials relaxed some other structures of this formula and put them higher, and DFT didn't calculate them, so one may still be lower.", "In r²SCAN, a gap as narrow as this crystal's is often half the real one, or less."]}, "run_times": {"this_property": ["Our DFT code, r²SCAN single point (24 atoms, 18 k-points): 19 s on 4 vCPUs (AMD EPYC).", "Our DFT code, HSE06 single point with band energies (24 atoms, 18 k-points, bands at 5 k-points): 3.4 min on 32 vCPUs (AMD EPYC).", "Our DFT code, r²SCAN single point with band energies (24 atoms, 36 k-points, bands at 4 k-points): 34 s on 4 vCPUs (AMD EPYC).", "Our DFT code, r²SCAN DFPT Γ-point phonons, permittivity and Born charges with their ground state (24 atoms, 50 k-points, further k-points of its own for the field's response): 3.5 min on 16 vCPUs (AMD EPYC).", "pydefect, finite-size charge corrections, 41 runs: 2 to 6 s each on 4 vCPUs, summing to 2.1 min.", "Its runs, timed or not, include those on the perfect crystal, and any on an element, but not those behind its hull of competing phases."]}}